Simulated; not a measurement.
{"formula": "InZr4S8", "space_group": "F-43m", "property": "magnetic moments under pressure", "method": {"name": "r²SCAN, from cells of slightly less and more volume with the shape and atoms relaxed, at 0 K", "program": "dft", "known_error": "In our tests of r²SCAN on three strongly magnetic metals, the net moment's fall with pressure was within 12% of the measured one in two of them, but three times too small in YFe₂, and in 29 crystals whose d ln m/d ln V was 1 or more, another meta-GGA found no magnetic order in half, and typically differed by a factor of two in the rest."}, "caution": "Some of these results are doubtful; see the notes after them.", "values": {"log_moment_slope_with_log_volume": null, "hydrostatic_bulk_modulus_GPa": 50.0}, "structure": {"cell": {"a": 10.64}, "sites": [["In", "4a", 0, 0, 0], ["Zr", "16e", 0.3844, 0.3844, 0.3844], ["S", "16e", 0.135, 0.135, 0.135], ["S", "16e", 0.6225, 0.6225, 0.6225]], "relaxed_in": "r²SCAN", "starting_structure": "a calculated one from the Alexandria database"}, "ground_state": {"method": "r²SCAN", "program": "dft", "energy_above_hull_meV_per_atom": 45, "magnetic_order": "antiferromagnetic"}, "notes_on_the_results": {"notes": ["With 2% less and more volume (steps of 0.02 in ln V), and the shape and atoms relaxed, in the same magnetic order, the pressure changes by +1.04 and −0.96 GPa, which is a bulk modulus of 50.0 GPa.", "The integral of the spin density's size, which is 0.12 μB per atom, changes by +3.82% when squeezed and by −7.67% when stretched. Those make no single slope, as where the spin state changes. The squeezed side alone gives a d ln m/d ln V of −1.91 and the stretched side −3.84, and neither counts as a result.", "The remaining notes are on the crystal's structure and ground state.", "Another structure of this formula, one from Alexandria in space group R-3m, lies 41 meV per atom below the crystal.", "Only some starts reach its moments, and DFT often gives such a metal moments that the real one lacks, so this one's may not be real."]}, "run_times": {"this_property": ["r²SCAN relaxation in a fixed cell, 5 runs (26 atoms, 150 k-points, spin-polarised): from 76 s (3 steps) to 3.8 min (5 steps) on 16 vCPUs (Intel Xeon), summing to 10 min."]}}